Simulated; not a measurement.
{"formula": "Sr2Ag3Sn2", "space_group": "C2/m", "property": "electric field gradients and quadrupole couplings", "method": {"name": "r²SCAN", "program": "dft", "known_error": "In our tests on 74 crystals, 83 quadrupole couplings of various elements lay typically 10% from the measured ones, and within 25% four times in five, though small ones can be far off."}, "notes": ["The gradients are for atoms at rest. Vzz is the tensor's principal value of largest size. A coupling is the size of eQVzz/h, for the isotope's tabulated quadrupole moment Q (Stone, IAEA, INDC(NDS)-0833, 2021). A site's number counts its element's sites in the structure's order.", "Spin–orbit coupling is left out, which can move the gradients at and beside Sn. In our tests it moved some heavy elements' by next to nothing, and Bi's in Bi₂Se₃ by over half."], "caution": "Some of these results are doubtful; see the notes after them.", "structure": {"cell": {"a": 11.717, "b": 4.717, "c": 7.338, "beta": 115.08}, "sites": [["Sr", "4i", 0.3507, 0, 0.2481], ["Ag", "2a", 0, 0, 0], ["Ag", "4i", 0.0918, 0, 0.4202], ["Sn", "4i", 0.3637, 0, 0.7749]], "relaxed_in": "r²SCAN", "starting_structure": "a calculated one from the Alexandria database"}, "values": {"sites": {"Sr": {"Vzz_1e21_V_per_m2": 2.32, "asymmetry": 0.06, "Vzz_axis": "at 48° to its shortest bond (to Ag)", "isotope": "87Sr", "quadrupole_coupling_size_MHz": 17.1, "highest_NQR_line_MHz": 2.85}, "Ag1": {"Vzz_1e21_V_per_m2": 10.8, "asymmetry": 0.09}, "Ag2": {"Vzz_1e21_V_per_m2": 5.93, "asymmetry": 0.75}, "Sn": {"Vzz_1e21_V_per_m2": -17.4, "asymmetry": 0.97}}}, "ground_state": {"method": "r²SCAN", "program": "dft", "energy_above_hull_meV_per_atom": 89, "magnetic_order": "none"}, "notes_on_the_results": {"notes": ["At Ag1, Ag2 and Sn, a coarser mesh of k-points may change the gradient by up to a quarter, or by 0.04 × 10²¹ V/m² where it is small.", "Where the asymmetry is near 1, Vzz's sign and axis say little."]}, "run_times": {"this_property": ["r²SCAN single point with electric field gradients, 2 runs (7 atoms): 20 s (1,152 k-points) and 28 s (2,112 k-points) on 16 vCPUs."]}}